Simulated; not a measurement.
{"subject": "A step of wet etching: the Ge–Ge bond of GeH₂(GeH₃)–GeH₃, attacked in water by OH⁻, with 6 further water molecules", "context": "The cluster is a free molecule that stands for one site of germanium, with no lattice to hold it. The etchant is met in TMAH, KOH and ammonia baths. Clusters and etchants are crossed systematically, so this needn't be a workable etch, and one step's rate isn't a film's etch rate.", "cluster_smiles": "[GeH3][GeH2:1][GeH3:2]", "etchant_smiles": "[OH-:3]", "numbered_atoms": "1 is the centre, 2 leaves it, and 3 or an atom like it attacks. Protons on N, O, S and halogens are free to move, so the names are of the starting forms.", "total_charge": -1, "method": {"search": "A learned potential (OrbMol-v2), with a correction for the solvent that we fitted to DFT, searched at random for the complexes, intermediates and saddles, with protons passing directly or by way of the other molecules. It kept only paths on which the named etchant breaks the named bond, though a water may bind the centre too, and which leave the cluster's other bonds whole. So an attack by another of the molecules, on another bond or on a capping group may be faster. Most of that search ran on a quicker network that we taught to copy the potential, which then refined the lowest. All structures are closed shells, so no path by way of radicals, or of the solid's own electrons and holes, was searched.", "structures_and_vibrations": "B3LYP-D4 in PySCF, in a C-PCM continuum of water with SMD's radii (but at least 2 Å for metals), then converged the lowest candidates, followed each saddle downhill to both its ends by relaxations in short steps, and gave the vibrations, by differences of its forces. Its basis is def2-SVP on H to F, and def2-TZVP on heavier atoms without the main groups' f functions, with diffuse functions on N, chalcogens and halogens. Every structure, vibration and energy here is from DFT or beyond. ", "energies": "Final energies are single points by PySCF, in the def2-TZVPD basis with density fitting, in SMD's continuum of water at 25 °C, with SMD18's radii for Br and I and at least 2 Å for each metal. Elements past Kr have def2's scalar-relativistic core potentials, and there is no other relativity, no spin–orbit coupling and no counterpoise correction. The second continuum is C-PCM, with 1.2 times the van der Waals radii (1.32 Å for H, and at least 2.4 Å for metals) and no surface tensions. The values in a vacuum are on the same structures. There most ions with two or more negative charges don't bind their last electrons, which only the basis holds in. CCSD(T) is a composite estimate of its basis limit in a vacuum, with ωB97M-V's solvation energy added: Hartree–Fock in quadruple zeta, MP2's correlation extrapolated from triple and quadruple zeta (both by PySCF), and Psi4's DLPNO-CCSD(T) less its local MP2 in triple zeta, with its normal cut-offs, but for a tight one on pairs and looser ones on triples. The bases are jun-cc-pV(n+d)Z for H, B to F and Al to Cl, cc-pwCVnZ for the d block, and aug-cc-pwCVnZ less its highest diffuse shell for the heavier p block, with core potentials from Cu on. The d block's outer cores and the heavier p block's d shells are correlated, and other cores are frozen. On 14 small reactions of ours, the local approximation was 0.014 eV (0.6% of their mean size) from canonical CCSD(T) on average, and at most 0.04 eV (3%), and bound every complex a little too weakly.", "charges_and_bond_orders": "Charges, Wiberg's bond orders (both in intrinsic atomic orbitals) and frontier levels are ωB97M-V's in SMD. Atoms are numbered by their lines in that point's own structure, and angles are in degrees.", "free_energies": "A free energy adds to each method's energy the zero-point and thermal terms of a rigid rotor and harmonic oscillator, with Grimme's free-rotor entropy for soft modes, at 1 mol/L. Each state is the lowest arrangement that was found for it, with no symmetry number or entropy of conformers, so values are for one bond. Changes of conformer and of hydrogen bonds, the moves of protons away from an intermediate's centre or within the reactants' and products' complexes, and a metal's uptake of water are all taken to be fast.", "barriers_and_rates": "The barrier is the largest rise in free energy along the path, from the separate reactants, their complex, or any intermediate that is reached before that rise's top. B3LYP-D4, with estimated thermal terms, judges which minima off the path are so reached. But where such a minimum seemed deep enough to raise the barrier, and its way in lay within about 30 kJ/mol of that top, ωB97M-V at 25 °C settles it for all methods. Every method's barrier is along the path that is lowest by ωB97M-V, which needn't be its own lowest. Rates are Eyring's, with no tunnelling or recrossing. The continuum is that of pure water at 25 °C at every temperature, which is a rough stand-in for a hot or concentrated bath, and its own entropy is counted in the energy. Bringing molecules together costs a gas's entropy here, so a barrier from the separate reactants probably grows too fast with temperature, by roughly 15 kJ/mol in 100 K, and these rates give no reliable activation energy."}, "known_errors": "These calculations missed their check against measurements, in every method. On 31 measured rates of molecules in water, ωB97M-V's barriers are 13 kJ/mol (17%) off on average, which is over a hundredfold in rate. It orders 49 of 53 clearly different pairs of molecules' rates rightly, but its differences are about as far off as the measured ones are large. Against 19 etch rates of Si, Ge and their compounds, each taken as one site's barrier, it's 27 kJ/mol (30%) off, and orders only 16 of 21 clear pairs rightly, so it doesn't predict selectivities. Its 22 activation energies are 30 kJ/mol (51%) too low on average. No molecule tested an oxidation, fluoride's attack on Si, or any bond of Si or Ge but Si–O, and nothing tested HfO₂, ZrO₂, a low-k film or any III–V compound but AlN. For bonds of Ge, ωB97M-V rightly makes SiGe slower than Si in TMAH, but with a barrier 40 kJ/mol (46%) too high. That of Ge in H₂O₂ is 57 (83%) too high, which wrongly makes it slower than Si there, though it really etches far faster. Water's own path also runs in such a bath, so a barrier above water's doesn't mean that this etchant slows the step. In our own tests, three new searches in place of the one, with an earlier and less thorough way of following them up, moved 102 barriers by 4 kJ/mol (6%) on average, 13 of them by over 10, and by at most 26. Converging and vibrating the structures again in a triple-zeta basis on every atom moved 21 smaller cases' barriers by 1.2 kJ/mol (1.4%) on average, and by at most 4. The forces leave out the grid's response. Adding it, on a finer grid, moved 34 structures' free energies by 0.3 kJ/mol on average (0.4% of a typical barrier), and by at most 3.", "separate_reactants": {"about": "The zero of every level is the cluster alone at 1 mol/L, and the etchant together with its waters at 1 mol/L, each in the continuum. The etchant's waters are arranged as in a further search, for forms with fewer hydrogen bonds, whose softer vibrations lower the free energy. ", "cluster": {"centre": "Ge2", "centre's_charge": 0.15, "centre's_neighbours": [{"atoms": "Ge2–Ge3", "group": "GeH₃, which leaves", "length_ang": 2.437, "bond_order": 0.99, "charge": 0.28}, {"atoms": "Ge2–Ge1", "group": "GeH₃", "length_ang": 2.437, "bond_order": 0.99, "charge": 0.28, "angle_from_the_leaving_atom": 111}, {"atoms": "Ge2–H7", "group": "H", "length_ang": 1.546, "bond_order": 0.97, "charge": -0.08, "angle_from_the_leaving_atom": 110}, {"atoms": "Ge2–H8", "group": "H", "length_ang": 1.546, "bond_order": 0.97, "charge": -0.08, "angle_from_the_leaving_atom": 110}], "highest_filled_eV": -9.348, "lowest_empty_eV": 1.337}, "etchant_with_its_waters": {"molecules": "OH⁻ + 6 H₂O", "highest_filled_eV": -10.06}}, "mechanism": "direct: no adduct of the new group was found to lie on the path", "lowest_path_found": [{"point": "the reactants' complex", "molecules": "Ge₃H₈ + OH⁻ + 6 H₂O", "free_energy_at_25_C_kJ_per_mol": {"ωB97M-V": 32.9, "PBE0-D3(BJ)": 29.7, "r²SCAN-D4": 30.6, "LC-ωPBE-D3(BJ)": 32.4, "ωB97M-V in C-PCM": 41.2}, "energy_without_thermal_terms_by_ωB97M-V_kJ_per_mol": -33.1, "centre": "Ge2", "centre's_charge": 0.14, "centre's_neighbours": [{"atoms": "Ge2–Ge3", "group": "GeH₃, which leaves", "length_ang": 2.436, "bond_order": 0.99, "charge": 0.26}, {"atoms": "Ge2–Ge1", "group": "GeH₃", "length_ang": 2.435, "bond_order": 1.0, "charge": 0.27, "angle_from_the_leaving_atom": 111}, {"atoms": "Ge2–H14", "group": "H", "length_ang": 1.547, "bond_order": 0.97, "charge": -0.07, "angle_from_the_leaving_atom": 109}, {"atoms": "Ge2–H15", "group": "H", "length_ang": 1.539, "bond_order": 0.96, "charge": -0.08, "angle_from_the_leaving_atom": 110}]}, {"point": "held point 1", "what": "No lower saddle was found for this part, in which Ge2–O10 forms and Ge2–Ge3 breaks. In its place this is the structure relaxed with Ge2–Ge3 held apart, from which DFT falls to the bonded side when it's let go.", "force_left_on_that_bond_eV_per_ang": 0.03, "free_energy_at_25_C_kJ_per_mol": {"ωB97M-V": 95.6, "PBE0-D3(BJ)": 103.9, "r²SCAN-D4": 103.8, "LC-ωPBE-D3(BJ)": 118.7, "ωB97M-V in C-PCM": 102.3}, "energy_without_thermal_terms_by_ωB97M-V_kJ_per_mol": 23.9, "centre": "Ge2", "centre's_charge": 0.67, "centre's_neighbours": [{"atoms": "Ge2–Ge3", "group": "GeH₃, which leaves", "length_ang": 3.999, "bond_order": 0, "charge": -0.41}, {"atoms": "Ge2–Ge1", "group": "GeH₃", "length_ang": 2.436, "bond_order": 0.97, "charge": 0.26, "angle_from_the_leaving_atom": 76}, {"atoms": "Ge2–O10", "group": "OH", "length_ang": 1.86, "bond_order": 0.69, "charge": -0.81, "hydrogen_bonds_accepted": 2, "angle_from_the_leaving_atom": 140}, {"atoms": "Ge2–H14", "group": "H", "length_ang": 1.542, "bond_order": 0.94, "charge": -0.09, "angle_from_the_leaving_atom": 108}, {"atoms": "Ge2–H15", "group": "H", "length_ang": 1.531, "bond_order": 0.95, "charge": -0.09, "angle_from_the_leaving_atom": 48}]}, {"point": "intermediate 1", "what": "an intermediate with the bond broken and a new group on the centre", "molecules": "Ge₂H₆O + GeH₃⁻ + 6 H₂O", "free_energy_at_25_C_kJ_per_mol": {"ωB97M-V": 84.8, "PBE0-D3(BJ)": 87.6, "r²SCAN-D4": 85.5, "LC-ωPBE-D3(BJ)": 106.4, "ωB97M-V in C-PCM": 81.6}, "energy_without_thermal_terms_by_ωB97M-V_kJ_per_mol": 10.4, "centre": "Ge2", "centre's_charge": 0.68, "centre's_neighbours": [{"atoms": "Ge2–Ge3", "group": "GeH₃, which leaves", "length_ang": 4.23, "bond_order": 0, "charge": -0.39}, {"atoms": "Ge2–Ge1", "group": "GeH₃", "length_ang": 2.436, "bond_order": 0.97, "charge": 0.25, "angle_from_the_leaving_atom": 77}, {"atoms": "Ge2–O4", "group": "OH", "length_ang": 1.841, "bond_order": 0.71, "charge": -0.81, "hydrogen_bonds_accepted": 2, "angle_from_the_leaving_atom": 51}, {"atoms": "Ge2–H14", "group": "H", "length_ang": 1.543, "bond_order": 0.94, "charge": -0.1, "angle_from_the_leaving_atom": 85}, {"atoms": "Ge2–H15", "group": "H", "length_ang": 1.538, "bond_order": 0.95, "charge": -0.09, "angle_from_the_leaving_atom": 153}]}, {"point": "saddle 1", "what": "Between the two ends of its descents, H19 moves from O4 to Ge3.", "unstable_mode_per_cm": "1288i", "that_mode_mostly_changes": ["O4–H19", "Ge3–H19"], "free_energy_at_25_C_kJ_per_mol": {"ωB97M-V": 115.7, "PBE0-D3(BJ)": 109.0, "r²SCAN-D4": 99.2, "LC-ωPBE-D3(BJ)": 126.6, "ωB97M-V in C-PCM": 110.4}, "energy_without_thermal_terms_by_ωB97M-V_kJ_per_mol": 54.2, "centre": "Ge2", "centre's_charge": 0.67, "centre's_neighbours": [{"atoms": "Ge2–Ge3", "group": "GeH₄, which leaves", "length_ang": 4.243, "bond_order": 0, "charge": -0.02}, {"atoms": "Ge2–Ge1", "group": "GeH₃", "length_ang": 2.439, "bond_order": 0.96, "charge": 0.23, "angle_from_the_leaving_atom": 131}, {"atoms": "Ge2–O4", "group": "O", "length_ang": 1.797, "bond_order": 0.82, "charge": -0.91, "hydrogen_bonds_accepted": 3, "angle_from_the_leaving_atom": 40}, {"atoms": "Ge2–H14", "group": "H", "length_ang": 1.55, "bond_order": 0.92, "charge": -0.12, "angle_from_the_leaving_atom": 114}, {"atoms": "Ge2–H15", "group": "H", "length_ang": 1.55, "bond_order": 0.93, "charge": -0.12, "angle_from_the_leaving_atom": 68}], "other_changing_bonds": [{"atoms": "Ge3–H19", "length_ang": 1.762, "bond_order": 0.64}, {"atoms": "O4–H19", "length_ang": 1.335, "bond_order": 0.31}]}, {"point": "the products' complex", "molecules": "Ge₂H₅O⁻ + GeH₄ + 6 H₂O", "free_energy_at_25_C_kJ_per_mol": {"ωB97M-V": 42.6, "PBE0-D3(BJ)": 50.6, "r²SCAN-D4": 39.6, "LC-ωPBE-D3(BJ)": 46.1, "ωB97M-V in C-PCM": 41.4}, "energy_without_thermal_terms_by_ωB97M-V_kJ_per_mol": -18.7, "centre": "Ge2", "centre's_charge": 0.68, "centre's_neighbours": [{"atoms": "Ge2–Ge3", "group": "GeH₄, which leaves", "length_ang": 4.278, "bond_order": 0, "charge": 0.38}, {"atoms": "Ge2–Ge1", "group": "GeH₃", "length_ang": 2.444, "bond_order": 0.95, "charge": 0.21}, {"atoms": "Ge2–O4", "group": "O", "length_ang": 1.778, "bond_order": 0.87, "charge": -0.96, "hydrogen_bonds_accepted": 3}, {"atoms": "Ge2–H14", "group": "H", "length_ang": 1.554, "bond_order": 0.92, "charge": -0.13}, {"atoms": "Ge2–H15", "group": "H", "length_ang": 1.552, "bond_order": 0.92, "charge": -0.13}], "imaginary_modes_counted_as_real_per_cm": ["19i"]}], "barrier": {"at_25_C_kJ_per_mol": {"ωB97M-V": 115.7, "PBE0-D3(BJ)": 109.0, "r²SCAN-D4": 103.8, "LC-ωPBE-D3(BJ)": 126.6, "ωB97M-V in C-PCM": 110.4}, "range_over_the_methods_kJ_per_mol": 22.8, "that_range_as_percent_of_ωB97M-V's_barrier": 20, "by_ωB97M-V_it_runs": "from the separate reactants to saddle 1", "its_parts_by_ωB97M-V_kJ_per_mol": {"energy_in_a_vacuum": -10.3, "the_continuum": 64.5, "zero_point_energy": 0.2, "thermal_enthalpy": -4.3, "minus_T_times_entropy": 65.7}, "the_same_rise_by_the_structures'_B3LYP-D4_kJ_per_mol": 117.1}, "rates": [{"celsius": 25, "barrier_by_ωB97M-V_kJ_per_mol": 115.7, "log10_of_the_rate_per_second_with_1_mol_per_L_of_etchant": {"ωB97M-V": -7.5, "PBE0-D3(BJ)": -6.3, "r²SCAN-D4": -5.4, "LC-ωPBE-D3(BJ)": -9.4, "ωB97M-V in C-PCM": -6.6}, "log10_of_the_dilute_rate_constant_from_the_separate_reactants_by_ωB97M-V_L_per_mol_s": -7.5}, {"celsius": 80, "barrier_by_ωB97M-V_kJ_per_mol": 127.7, "log10_of_the_rate_per_second_with_1_mol_per_L_of_etchant": {"ωB97M-V": -6.0, "PBE0-D3(BJ)": -5.0, "r²SCAN-D4": -4.2, "LC-ωPBE-D3(BJ)": -7.6, "ωB97M-V in C-PCM": -5.2}}], "net_reaction": {"about": "That bond's reaction with the neutral reagent, between separate molecules in the continuum with no explicit water, each at 1 mol/L but for water, which is pure. Against eight measured equilibria, ωB97M-V's net reactions are 28 kJ/mol (109%) too favourable for the four in which HF replaces a borate's OH, and 6 (47%) off on average for the rest.", "smiles": "O + [GeH3][GeH2][GeH3] >> [GeH4] + [OH][GeH2][GeH3]", "free_energy_at_25_C_kJ_per_mol": {"ωB97M-V": 8.3, "PBE0-D3(BJ)": 20.3, "r²SCAN-D4": 10.3, "LC-ωPBE-D3(BJ)": 12.8, "CCSD(T)": 15.0, "ωB97M-V in C-PCM": 9.5}, "energy_without_thermal_terms_by_ωB97M-V_kJ_per_mol": 27.6}, "starts_in_the_search": 9051, "series": ["Ge–GeH₃, with H or GeH₃ on the centre, in which what changes is the number of GeH₃ groups on the centre", "Ge(GeH₃)–GeH₃, with H or OH on the centre, in which what changes is the number of OH groups on the centre", "Ge(GeH₃)–GeH₃, with H or F on the centre, in which what changes is the number of F groups on the centre", "MH₂ with two M′H₃ groups, one of which leaves, in which what changes is the elements M and M′", "GeH₂(GeH₃)–GeH₃ with each etchant"], "structures_ang": {"the separate cluster": ["Ge 0.078 -1.775 1.013", "Ge -0.942 0.286 0.205", "Ge 0.616 1.564 -1.163", "H 1.325 -1.458 1.865", "H -0.905 -2.591 1.881", "H 0.518 -2.656 -0.175", "H -2.202 -0.053 -0.624", "H -1.400 1.145 1.406", "H -0.028 2.865 -1.689", "H 1.074 0.728 -2.376", "H 1.867 1.945 -0.344"], "the reactants' complex": ["Ge 0.275 -0.915 -3.236", "Ge -0.369 1.123 -2.070", "Ge 1.487 2.700 -2.019", "O -0.223 -2.208 3.088", "O 1.110 1.486 1.661", "O -2.355 -1.922 -0.266", "O -2.882 0.323 1.315", "O -0.822 0.297 2.888", "O 2.220 -0.488 0.168", "O 0.300 -2.489 0.400", "H -0.835 -1.985 -3.189", "H 1.555 -1.517 -2.622", "H 0.568 -0.595 -4.718", "H -1.569 1.770 -2.799", "H -0.819 0.809 -0.632", "H 1.244 3.828 -0.992", "H 2.797 1.982 -1.636", "H 1.689 3.349 -3.405", "H 0.576 -2.280 3.631", "H 1.824 0.265 0.684", "H 0.699 2.122 1.056", "H -1.401 -2.095 -0.093", "H -2.560 -1.131 0.285", "H -2.080 0.343 1.950", "H -2.732 1.063 0.707", "H 0.329 1.044 2.160", "H -1.016 0.716 3.738", "H -0.447 -1.207 3.066", "H 2.314 -0.150 -0.735", "H 0.966 -1.781 0.236", "H 0.155 -2.457 1.377"], "held point 1": ["Ge -2.020 0.504 2.762", "Ge 0.087 0.841 1.587", "Ge -0.347 -3.134 1.604", "O 1.554 1.947 -1.688", "O -1.867 -0.830 -1.590", "O -2.502 1.755 -0.834", "O 3.438 0.534 -0.275", "O 0.596 -0.403 -2.789", "O 2.420 -1.861 -1.256", "O -0.152 2.302 0.461", "H -1.788 -0.211 4.105", "H -2.651 1.885 3.035", "H -2.987 -0.324 1.899", "H 1.282 1.201 2.493", "H 0.462 -0.241 0.571", "H 0.956 -3.108 0.650", "H -0.695 -4.657 1.208", "H -1.300 -2.533 0.451", "H 1.157 1.154 -2.125", "H -2.121 0.065 -1.258", "H -1.679 -1.367 -0.795", "H -2.572 2.276 -1.648", "H -1.663 2.058 -0.405", "H 3.214 0.645 0.661", "H 2.788 1.108 -0.759", "H 1.216 -0.984 -2.290", "H 0.930 2.167 -0.960", "H 1.888 -2.295 -0.560", "H 2.814 -1.066 -0.821", "H -0.286 -0.570 -2.378", "H -0.173 3.143 0.945"], "intermediate 1": ["Ge -2.944 -2.108 -1.357", "Ge -1.609 -2.591 0.623", "Ge 1.248 -1.221 -2.180", "O -0.358 -1.252 0.801", "O -0.295 2.113 -1.589", "O -1.550 1.245 0.707", "O 0.370 2.561 2.275", "O 2.919 0.177 0.577", "O 1.903 2.722 0.033", "O 1.180 -0.090 2.756", "H -4.173 -3.038 -1.408", "H -2.108 -2.316 -2.632", "H -3.425 -0.646 -1.304", "H -0.833 -3.923 0.552", "H -2.386 -2.485 1.946", "H 0.883 -2.510 -3.045", "H 2.583 -0.873 -2.987", "H 0.323 -0.226 -3.036", "H 0.238 -1.223 0.004", "H -0.083 1.307 -2.095", "H -0.816 1.787 -0.813", "H -1.160 0.340 0.757", "H -1.010 1.770 1.335", "H 0.359 3.355 2.830", "H 0.970 2.758 1.507", "H 2.430 -0.343 -0.099", "H 2.391 0.045 1.400", "H 1.183 2.538 -0.616", "H 2.336 1.846 0.171", "H 0.878 0.843 2.733", "H 0.558 -0.563 2.154"], "saddle 1": ["Ge -1.169 -3.446 2.146", "Ge -1.907 -2.372 0.084", "Ge 0.274 -0.344 -2.938", "O -0.957 -0.864 -0.146", "O -0.694 3.025 -1.401", "O -1.803 1.540 0.612", "O 0.452 2.020 2.292", "O 2.877 0.652 -0.348", "O 1.698 3.156 0.044", "O 1.121 -0.537 1.394", "H -1.477 -2.553 3.366", "H 0.356 -3.684 2.108", "H -1.862 -4.809 2.365", "H -3.413 -2.010 0.137", "H -1.664 -3.278 -1.150", "H -0.004 -1.297 -4.151", "H 1.847 -0.277 -2.967", "H -0.078 1.053 -3.572", "H -0.454 -0.685 -1.370", "H -0.557 2.420 -2.149", "H -1.158 2.475 -0.715", "H -1.551 0.610 0.333", "H -1.127 1.765 1.288", "H 0.723 1.088 2.135", "H 0.917 2.514 1.576", "H 2.631 0.321 -1.228", "H 2.292 0.154 0.276", "H 0.895 3.148 -0.527", "H 2.158 2.309 -0.164", "H 0.309 -0.729 0.815", "H 1.324 -1.364 1.856"], "the products' complex": ["Ge 2.132 0.906 2.614", "Ge 1.371 -1.237 1.720", "Ge 2.564 -0.210 -2.258", "O 0.093 -0.952 0.516", "O -2.043 2.223 1.580", "O -0.158 1.483 -0.231", "O -2.092 1.199 -2.219", "O -0.536 -2.443 -1.494", "O -2.368 -0.628 1.416", "O -3.050 -1.264 -1.215", "H 3.187 0.720 3.729", "H 0.952 1.699 3.218", "H 2.767 1.785 1.514", "H 0.808 -2.120 2.869", "H 2.550 -2.008 1.067", "H 1.145 -0.101 -2.842", "H 2.798 -1.636 -1.733", "H 3.592 0.098 -3.364", "H -0.220 -1.882 -0.702", "H -1.316 2.077 0.924", "H -2.723 2.712 1.092", "H 0.001 0.506 0.055", "H 0.719 1.860 -0.393", "H -2.487 0.349 -1.920", "H -1.366 1.353 -1.573", "H 2.734 0.798 -1.111", "H -0.073 -2.070 -2.258", "H -2.410 0.343 1.540", "H -1.412 -0.785 1.135", "H -2.945 -1.024 -0.263", "H -2.216 -1.752 -1.411"]}, "run_times": ["search by a learned potential (OrbMol-v2) plus a model of solvation (31 atoms): 864 s on 32 vCPUs (Intel Xeon).", "convergence of saddles, with the descents to their ends, by B3LYP-D4 in C-PCM water, in PySCF, 2 runs (31 atoms): 951 to 1,673 s each on 16 vCPUs (AMD EPYC, Intel Xeon).", "relaxation of the lowest candidates by B3LYP-D4 in C-PCM water, in PySCF, 3 runs (31 atoms): 529 to 897 s each on 16 vCPUs (AMD EPYC, Intel Xeon).", "vibrations by B3LYP-D4 in C-PCM water, in PySCF, 5 runs (31 atoms): 849 to 1,331 s each on 32 vCPUs (AMD EPYC, Intel Xeon).", "search by a learned potential (OrbMol-v2) plus a model of solvation, 2 runs (11 to 20 atoms): 83 to 803 s each on 16 vCPUs (AMD EPYC).", "relaxation of the lowest candidates by B3LYP-D4 in C-PCM water, in PySCF, 5 runs (3 to 20 atoms): 17 to 267 s each on 4 vCPUs (AMD EPYC).", "vibrations by B3LYP-D4 in C-PCM water, in PySCF, 4 runs (3 to 11 atoms): 7 to 227 s each on 4 vCPUs (AMD EPYC).", "vibrations by B3LYP-D4 in C-PCM water, in PySCF (20 atoms): 323 s on 16 vCPUs (AMD EPYC).", "search by a learned potential (OrbMol-v2) plus a model of solvation, 3 runs (3 to 9 atoms): 10 to 26 s each on 4 vCPUs (AMD EPYC).", "def2-TZVPD single points in PySCF, in four functionals in SMD water, and in ωB97M-V also in C-PCM and a vacuum, 5 runs (31 atoms): 671 to 1,044 s each on 8 vCPUs (AMD EPYC).", "def2-TZVPD single points in PySCF, in four functionals in SMD water, and in ωB97M-V also in C-PCM and a vacuum, 5 runs (3 to 20 atoms): 18 to 290 s each on 4 vCPUs (AMD EPYC)."]}